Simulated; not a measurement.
{"formula": "Sr2Au7In", "space_group": "P-4m2", "property": "band gap", "method": {"name": "HSE06, without phonons or spin–orbit coupling", "program": "dft", "known_error": "In our tests HSE06 closed several narrow gaps, of up to 0.3 eV, and an optical one of 0.75 eV. A zero can also be false where the real crystal has a lower symmetry."}, "values": {"band_gap_eV": 0.0, "band_gap_with_spin_orbit_eV": null}, "structure": {"cell": {"a": 4.243, "c": 12.803}, "sites": [["Sr", "2g", 0, 0.5, 0.2382], ["Au", "1a", 0, 0, 0], ["Au", "1b", 0.5, 0.5, 0], ["Au", "1c", 0.5, 0.5, 0.5], ["Au", "2g", 0, 0.5, 0.6472], ["Au", "2g", 0, 0.5, 0.8564], ["In", "1d", 0, 0, 0.5]], "relaxed_in": "r²SCAN", "starting_structure": "a calculated one from the Alexandria database"}, "ground_state": {"method": "r²SCAN", "program": "dft", "energy_above_hull_meV_per_atom": 39, "band_gap_eV": 0.0, "band_gap_with_spin_orbit_eV": 0.0, "magnetic_order": "none"}, "notes_on_the_results": {"notes": ["HSE06 with spin–orbit coupling wasn't run, since so plain a metal would have no gap with it either."]}, "run_times": {"this_property": ["HSE06 single point with band energies (10 atoms, 147 k-points, bands at 9 k-points): 55 s on 16 vCPUs (AMD EPYC)."]}}